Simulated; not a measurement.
{"formula": "Na2Ru(NO)(NO2)4(OH)·2H2O", "space_group": "C2/m", "property": "band gap under pressure", "method": {"name": "r²SCAN, from cells of slightly less and more volume with the shape and atoms relaxed, at 0 K", "program": "dft", "known_error": "In our tests of r²SCAN on nine mostly stiff crystals without moments, the gap's dE/d ln V was on average 1.0 eV from the measured one and its dE/dP 7 meV per GPa, though a soft crystal's error per GPa can be many times that."}, "notes": ["The remaining notes are on the crystal's structure and ground state.", "The gap in r²SCAN is typically 20 to 30% too narrow, by our tests."], "caution": "Some of these results are doubtful; see the notes after them.", "values": {"gap_slope_with_pressure_meV_per_GPa": null, "gap_slope_with_log_volume_eV": null, "least_direct_gap_slope_with_log_volume_eV": null, "hydrostatic_bulk_modulus_GPa": null}, "structure": {"cell": {"a": 12.622, "b": 14.349, "c": 7.517, "beta": 121.33}, "sites": [["Na", "4e", 0.25, 0.25, 0], ["Na", "4g", 0, 0.1086, 0], ["Ru", "4i", 0.2654, 0, 0.5031], ["N", "4i", 0.4245, 0, 0.689], ["N", "8j", 0.2142, 0.3946, 0.6706], ["N", "8j", 0.2306, 0.1029, 0.6655], ["H", "4i", 0.0418, 0, 0.3621], ["H", "8j", 0.0163, 0.2093, 0.686], ["H", "8j", 0.0428, 0.2794, 0.2364], ["O", "4i", 0.0881, 0, 0.2919], ["O", "4i", 0.4723, 0, 0.1859], ["O", "8j", 0.0173, 0.2294, 0.8094], ["O", "8j", 0.1268, 0.1077, 0.6418], ["O", "8j", 0.1326, 0.3359, 0.5796], ["O", "8j", 0.1859, 0.3432, 0.2135], ["O", "8j", 0.2164, 0.1087, 0.1374]], "relaxed_in": "r²SCAN", "starting_structure": "a measured one from the Crystallography Open Database"}, "ground_state": {"method": "r²SCAN", "program": "dft", "energy_above_hull_meV_per_atom": 85, "band_gap_eV": 2.45, "magnetic_order": "none"}, "notes_on_the_results": {"notes": ["Under pressure the structure rearranges, with atoms moving by up to 0.16 Å, so the numbers that follow may be far off, and don't count as results. With 2% less and more volume (steps of 0.02 in ln V), and the shape and atoms relaxed, the pressure changes by +0.38 and −0.24 GPa, which is a bulk modulus of 15.6 GPa. Each 1% of volume changes a by 0.63%, b by 0.18% and c by 0.26%, and the angles too. The r²SCAN gap changes by −29 meV when squeezed and by +30 meV when stretched, so dE/d ln V is 1.48 eV and dE/dP is −94.7 meV per GPa. The least direct gap changes by −29 meV when squeezed and by +35 meV when stretched, so its dE/d ln V is 1.62 eV and its dE/dP is −103.8 meV per GPa.", "Its elastic constants didn't settle whether the structure is mechanically stable, and these results are for it with its symmetry kept."]}, "run_times": {"this_property": ["r²SCAN relaxation in a fixed cell, 7 runs (50 atoms, 75 k-points): from 34 s (5 steps) to 3.1 min (10 steps) on 16 vCPUs, summing to 15 min.", "r²SCAN single point with band energies, 3 runs (50 atoms, 24 k-points): from 30 s (bands at 42 k-points) to 48 s (bands at 43 k-points) on 16 vCPUs (Intel Xeon), summing to 1.8 min.", "Together these used 4.5 vCPU-hours."]}}